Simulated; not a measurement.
{"property": "core-level binding energies and their shifts (XPS)", "surface": "bare Ta(110)", "species": "Pt(MeCp)Me3 (trimethyl(methylcyclopentadienyl)platinum), after a reaction on the surface. It is split into C8H13Pt (bonded to the surface's Ta) and CH3 (bonded to the surface's Ta). Within the adsorbate 4 Pt–C bonds opened.", "structure_from": "r²SCAN+rVV10 in our DFT code relaxed it, after a search with a learned potential. That search was for the whole adsorbate and met this product on the way, so other products may lie lower, and the barrier to it wasn't calculated. In that functional it lies at -5.96 eV from the clean slab and the free adsorbate.", "series": ["Core levels of the products of the adsorption of Pt(MeCp)Me3 on the close-packed faces of bare metals, changing the metal"], "slab": "The slab was cut from the bulk crystal, with 4 atomic layers. The lowest 2 are held at the bulk's places. Here its cell has 64 Ta, Pt, 9 C and 16 H in all, on 1.23 nm², which makes 0.81 of the added species per nm².", "definition": "A binding energy is the energy that takes one electron out of that atom's core shell, with the other electrons relaxed and the nuclei held, as in the main line of an X-ray photoelectron spectrum (XPS). It counts from the Fermi level. For a shift from a gas, the clean face's work function is added. A shift is this line less the other, so that a positive one is a higher binding energy. Its initial-state part is the change in the depth of the shell's Kohn–Sham level without a hole, and its final-state part is the rest, which is negative where the hole is better screened. Satellites, multiplets and vibrations are left out.", "method": "Plane-wave PAW DFT in VASP 6.6.1, in r²SCAN, RPBE and PBEsol, all on that one structure, with a cutoff of 450 eV, real-space projectors, Gaussian smearing of 0.15 eV, a shifted 3×3 mesh, and the Coulomb kernel cut off across the vacuum. The PAW files are Ta_pv, Pt, C and H. Each energy is the difference of two self-consistent total energies, with and without the hole (ΔSCF). The hole is spherical and has no spin, and the rest of the core is frozen. The runs have no spin. The electron goes to the Fermi level. Our own classical correction, for a charge and its mirror image with the calculated dipole, takes out the repulsion of the hole's periodic images. Charges are Bader's, from critic2, and count the hole's own. They're only a rough guide to a shift, since a hole makes its atom's basin swell, and the border between two atoms of one element moves easily. So a species' gain of Bader electrons overstates what the hole draws from the slab, most of all where its atom is bonded to the surface. A bond here is a distance within about 0.4 Å of the sum of two covalent radii.", "scale": "The calculation gives only differences, so each functional is made to match one measured line of each element, which no shift depends on: Pt 4f7/2 at 71.07 eV from the Fermi level in platinum (as given by NIST Technical Note 1289); C 1s at 290.84 eV in CH4 gas (as given by Wang and Chong, 2025); Ta 4f7/2 at 21.6 eV from the Fermi level in tantalum (as given by the X-Ray Data Booklet).", "known_errors": "Our lab check was on faces of metals, clean and with atoms or small molecules. r²SCAN missed 19 measured shifts of the substrate's own top atoms by 0.07 eV on average, or 20% of their mean size (RPBE by 0.06 eV and PBEsol by 0.06 eV), and by 0.1 at most, and had the right sign in 15 of the 15 of 0.2 eV or more. It missed 34 binding energies by 0.20 eV on average, or 0.05% (RPBE by 0.26 eV and PBEsol by 0.27 eV), and by 0.7 at most. In a change of those from one species or surface to another it missed by 0.29 eV, or 23% of the changes' mean size. That met our own marks. It had no case like this one, with such a species on this sort of substrate, so these values' errors may be larger. A transition metal's own line in a compound is less sure: r²SCAN missed 6 measured shifts of Ti, Cr, Fe and Co between gases by 0.45 eV on average, or 18% (HSE06 by 0.30 eV). The scale of Pt is set in a metallic crystal, and carries over to other materials less well. On such scales r²SCAN's binding energies of gases were off from measurements by -0.1 to +0.1 eV for Sn, -1.2 to -0.3 eV for Ti, -1.1 to -0.3 eV for Cr, +0.3 to +0.4 eV for Fe and +0.2 to +0.9 eV for Co (at most 0.3%), and no other element was tested. A distance between such a line and another element's has that error too, and shifts between like compounds should be surer. On the molecules by which we chose the PAW files, r²SCAN's shifts differed on average from those of all-electron PySCF, whose whole core relaxes, by 0.03 eV for Pt (2%; 3 molecules; 0.05 eV in the final-state part alone), 0.05 eV for C (1%; 10 molecules; 0.03 eV in the final-state part alone) and 0.19 eV for Ta (6%; 3 molecules; 0.07 eV in the final-state part alone). In tests on Al, Cu or Ru, a line moved by 0.02 eV on average and 0.07 at most with the holes twice as far apart, at the same coverage (6 holes, in PBEsol); by 0.01 eV on average and 0.02 at most with a finer k-mesh (6 holes, in PBEsol); by 0.04 eV on average and 0.14 at most with a cutoff of 600 eV and exact projectors (6 holes, in r²SCAN). At the top of a tall species the holes' distance moved one by 0.11 eV. No thicker slab of a metal was tested. No shift of a surface species from a free molecule was checked against measurements, and such a one also has the error of the face's vacuum level. The lines are for this coverage, and include the field of the species in the other cells. In three PBEsol tests outside metals, a quarter of the coverage moved a line by 0.14 to 0.37 eV, or 14 to 27% of the species' change to the vacuum level. A line also depends on its structure: bonds 0.02 Å shorter moved one molecule's Hf 4f by 0.22 eV.", "not_calculated": "The lines of 2 further sorts of atom in or beside the species.", "substrate": {"about": "Its own lines are of a hole in a supercell of 64 atoms of the bulk crystal, at the slab's calculated lattice. The scales' crystals have lattices of their own, so even a pure metal's line can differ a little from the one that sets its scale.", "binding_energy_eV": {"Ta 4f7/2": {"r²SCAN": 21.57, "RPBE": 21.57, "PBEsol": 21.57}}, "clean_face's_work_function_eV": {"r²SCAN": 4.89, "RPBE": 4.66, "PBEsol": 4.88}, "work_function_with_the_species_in_r²SCAN_eV": 3.91}, "lines": [{"line": "Pt 4f7/2", "atom": "Pt1", "which_is": "Pt in C8H13Pt, bonded to 3 C, and to 4 Ta of the surface", "atoms_like_it_with_itself": 1, "bond_lengths_ang": {"C": [2.14, 2.14, 2.16], "surface Ta": [2.65, 2.71, 2.85, 3.27]}, "height_over_the_clean_face's_outermost_heavy_atom_ang": 2.1, "binding_energy_eV": {"r²SCAN": 72.46, "RPBE": 72.31, "PBEsol": 72.23}, "shifts": [{"from": "free Pt(MeCp)Me3's Pt bonded to 8 C", "eV": {"r²SCAN": -1.64, "RPBE": -1.75, "PBEsol": -1.59}, "initial-state_part_in_r²SCAN_eV": 1.13, "final-state_part_in_r²SCAN_eV": -2.77}], "in_r²SCAN": {"bader_charge_without_and_with_the_hole_e": [-0.44, -0.35], "species'_gain_of_bader_electrons_with_the_hole": 0.82, "correction_for_the_hole's_images_already_included_eV": 0.0}}, {"line": "C 1s", "atom": "C2", "which_is": "C in C8H13Pt, bonded to H and 2 C, and to 3 Ta of the surface", "atoms_like_it_with_itself": 1, "bond_lengths_ang": {"H": [1.15], "C": [1.51, 1.54], "surface Ta": [2.25, 2.48, 2.66]}, "height_over_the_clean_face's_outermost_heavy_atom_ang": 1.8, "binding_energy_eV": {"r²SCAN": 284.14, "RPBE": 284.24, "PBEsol": 284.37}, "shifts": [{"from": "free Pt(MeCp)Me3's C bonded to H, 2 C and Pt (the mean of 2 such atoms, at 290.23 eV in r²SCAN, which lie from 290.20 to 290.27)", "eV": {"r²SCAN": -1.2, "RPBE": -1.26, "PBEsol": -1.09}, "initial-state_part_in_r²SCAN_eV": 1.33, "final-state_part_in_r²SCAN_eV": -2.53}], "in_r²SCAN": {"bader_charge_without_and_with_the_hole_e": [-0.56, -1.23], "species'_gain_of_bader_electrons_with_the_hole": 0.78, "correction_for_the_hole's_images_already_included_eV": 0.0}}, {"line": "C 1s", "atom": "C3", "which_is": "C in CH3, bonded to 3 H, and to 3 Ta of the surface", "atoms_like_it_with_itself": 1, "bond_lengths_ang": {"H": [1.11, 1.11, 1.12], "surface Ta": [2.34, 2.43, 2.49]}, "height_over_the_clean_face's_outermost_heavy_atom_ang": 1.8, "binding_energy_eV": {"r²SCAN": 283.96, "RPBE": 284.04, "PBEsol": 284.09}, "shifts": [{"from": "free Pt(MeCp)Me3's C bonded to 3 H and Pt", "eV": {"r²SCAN": -0.42, "RPBE": -0.56, "PBEsol": -0.41}, "initial-state_part_in_r²SCAN_eV": 1.96, "final-state_part_in_r²SCAN_eV": -2.38}], "in_r²SCAN": {"bader_charge_without_and_with_the_hole_e": [-0.7, -1.37], "species'_gain_of_bader_electrons_with_the_hole": 0.62, "correction_for_the_hole's_images_already_included_eV": 0.0}}, {"line": "C 1s", "atom": "C4", "which_is": "C in C8H13Pt, bonded to H and 2 C, and to 2 Ta of the surface", "atoms_like_it_with_itself": 1, "bond_lengths_ang": {"H": [1.14], "C": [1.48, 1.54], "surface Ta": [2.28, 2.44]}, "height_over_the_clean_face's_outermost_heavy_atom_ang": 1.9, "binding_energy_eV": {"r²SCAN": 284.01, "RPBE": 284.08, "PBEsol": 284.21}, "shifts": [{"from": "free Pt(MeCp)Me3's C bonded to H, 2 C and Pt (the mean of 2 such atoms, at 289.99 eV in r²SCAN)", "eV": {"r²SCAN": -1.09, "RPBE": -1.19, "PBEsol": -1.03}, "initial-state_part_in_r²SCAN_eV": 1.35, "final-state_part_in_r²SCAN_eV": -2.44}], "in_r²SCAN": {"bader_charge_without_and_with_the_hole_e": [-0.5, -1.24], "species'_gain_of_bader_electrons_with_the_hole": 0.76, "correction_for_the_hole's_images_already_included_eV": 0.0}}, {"line": "C 1s", "atom": "C5", "which_is": "C in C8H13Pt, bonded to 3 H and Pt, and to 2 Ta of the surface", "atoms_like_it_with_itself": 1, "bond_lengths_ang": {"H": [1.1, 1.1, 1.19], "Pt": [2.16], "surface Ta": [2.46, 2.68]}, "height_over_the_clean_face's_outermost_heavy_atom_ang": 2.1, "binding_energy_eV": {"r²SCAN": 283.99, "RPBE": 284.07, "PBEsol": 284.14}, "shifts": [{"from": "free Pt(MeCp)Me3's C bonded to 3 H and Pt", "eV": {"r²SCAN": -0.39, "RPBE": -0.53, "PBEsol": -0.36}, "initial-state_part_in_r²SCAN_eV": 2.41, "final-state_part_in_r²SCAN_eV": -2.8}], "in_r²SCAN": {"bader_charge_without_and_with_the_hole_e": [-0.47, -1.19], "species'_gain_of_bader_electrons_with_the_hole": 0.73, "correction_for_the_hole's_images_already_included_eV": 0.0}}, {"line": "C 1s", "atom": "C6", "which_is": "C in C8H13Pt, bonded to H, 2 C and Pt, and to Ta of the surface", "atoms_like_it_with_itself": 1, "bond_lengths_ang": {"H": [1.09], "C": [1.47, 1.51], "Pt": [2.14], "surface Ta": [2.83]}, "height_over_the_clean_face's_outermost_heavy_atom_ang": 2.8, "binding_energy_eV": {"r²SCAN": 284.31, "RPBE": 284.36, "PBEsol": 284.47}, "shifts": [{"from": "free Pt(MeCp)Me3's C bonded to H, 2 C and Pt (the mean of 2 such atoms, at 290.23 eV in r²SCAN, which lie from 290.20 to 290.27)", "eV": {"r²SCAN": -1.03, "RPBE": -1.14, "PBEsol": -1.0}, "initial-state_part_in_r²SCAN_eV": 1.17, "final-state_part_in_r²SCAN_eV": -2.2}], "in_r²SCAN": {"bader_charge_without_and_with_the_hole_e": [-0.11, -1.1], "species'_gain_of_bader_electrons_with_the_hole": 0.75, "correction_for_the_hole's_images_already_included_eV": -0.01}}, {"line": "C 1s", "atom": "C7", "which_is": "C in C8H13Pt, bonded to 3 H and Pt", "atoms_like_it_with_itself": 1, "bond_lengths_ang": {"H": [1.09, 1.09, 1.09], "Pt": [2.14]}, "height_over_the_clean_face's_outermost_heavy_atom_ang": 4.0, "binding_energy_eV": {"r²SCAN": 283.27, "RPBE": 283.37, "PBEsol": 283.44}, "shifts": [{"from": "free Pt(MeCp)Me3's C bonded to 3 H and Pt", "eV": {"r²SCAN": -1.11, "RPBE": -1.23, "PBEsol": -1.06}, "initial-state_part_in_r²SCAN_eV": 0.98, "final-state_part_in_r²SCAN_eV": -2.09}], "in_r²SCAN": {"bader_charge_without_and_with_the_hole_e": [-0.17, -1.09], "species'_gain_of_bader_electrons_with_the_hole": 0.8, "correction_for_the_hole's_images_already_included_eV": -0.05}}, {"line": "C 1s", "atom": "C8", "which_is": "C in C8H13Pt, bonded to 3 C", "atoms_like_it_with_itself": 1, "bond_lengths_ang": {"C": [1.37, 1.48, 1.48]}, "height_over_the_clean_face's_outermost_heavy_atom_ang": 3.1, "binding_energy_eV": {"r²SCAN": 284.15, "RPBE": 284.11, "PBEsol": 284.26}, "shifts": [{"from": "free Pt(MeCp)Me3's C bonded to 3 C and Pt", "eV": {"r²SCAN": -1.5, "RPBE": -1.68, "PBEsol": -1.54}, "initial-state_part_in_r²SCAN_eV": 0.84, "final-state_part_in_r²SCAN_eV": -2.34}], "in_r²SCAN": {"bader_charge_without_and_with_the_hole_e": [-0.11, -1.21], "species'_gain_of_bader_electrons_with_the_hole": 0.79, "correction_for_the_hole's_images_already_included_eV": -0.01}}, {"line": "Ta 4f7/2", "atom": "Ta9", "which_is": "surface Ta bonded to H and 10 Ta, and to C and Pt of the species", "atoms_like_it_with_itself": 1, "bond_lengths_ang": {"H": [2.13], "Ta": "2.77 to 3.39", "species C": [2.46], "species Pt": [2.65]}, "height_over_the_clean_face's_outermost_heavy_atom_ang": 0.0, "binding_energy_eV": {"r²SCAN": 21.97, "RPBE": 21.94, "PBEsol": 21.94}, "shifts": [{"from": "the substrate's own line", "eV": {"r²SCAN": 0.41, "RPBE": 0.38, "PBEsol": 0.38}, "initial-state_part_in_r²SCAN_eV": 0.44, "final-state_part_in_r²SCAN_eV": -0.03}], "in_r²SCAN": {"bader_charge_without_and_with_the_hole_e": [0.28, -0.47], "correction_for_the_hole's_images_already_included_eV": 0.0}}, {"line": "Ta 4f7/2", "atom": "Ta10", "which_is": "surface Ta bonded to H and 10 Ta, and to C and Pt of the species", "atoms_like_it_with_itself": 1, "bond_lengths_ang": {"H": [2.29], "Ta": "2.84 to 3.38", "species C": [2.49], "species Pt": [2.85]}, "height_over_the_clean_face's_outermost_heavy_atom_ang": 0.2, "binding_energy_eV": {"r²SCAN": 22.29, "RPBE": 22.24, "PBEsol": 22.24}, "shifts": [{"from": "the substrate's own line", "eV": {"r²SCAN": 0.72, "RPBE": 0.67, "PBEsol": 0.67}, "initial-state_part_in_r²SCAN_eV": 0.87, "final-state_part_in_r²SCAN_eV": -0.15}], "in_r²SCAN": {"bader_charge_without_and_with_the_hole_e": [0.41, -0.28], "correction_for_the_hole's_images_already_included_eV": 0.0}}, {"line": "Ta 4f7/2", "atom": "Ta11", "which_is": "surface Ta bonded to 10 Ta, and to 2 C and Pt of the species", "atoms_like_it_with_itself": 2, "bond_lengths_ang": {"Ta": "2.83 to 3.39", "species C": [2.48, 2.83], "species Pt": [2.71]}, "height_over_the_clean_face's_outermost_heavy_atom_ang": 0.1, "binding_energy_eV": {"r²SCAN": 22.18, "RPBE": 22.14, "PBEsol": 22.14}, "shifts": [{"from": "the substrate's own line", "eV": {"r²SCAN": 0.62, "RPBE": 0.58, "PBEsol": 0.57}, "initial-state_part_in_r²SCAN_eV": 0.66, "final-state_part_in_r²SCAN_eV": -0.04}], "in_r²SCAN": {"bader_charge_without_and_with_the_hole_e": [0.48, -0.25], "correction_for_the_hole's_images_already_included_eV": 0.0}}, {"line": "Ta 4f7/2", "atom": "Ta12", "which_is": "surface Ta bonded to H and 10 Ta, and to C of the species", "atoms_like_it_with_itself": 4, "bond_lengths_ang": {"H": [2.1], "Ta": "2.79 to 3.35", "species C": [2.44]}, "height_over_the_clean_face's_outermost_heavy_atom_ang": 0.1, "binding_energy_eV": {"r²SCAN": 21.97, "RPBE": 21.95, "PBEsol": 21.95}, "shifts": [{"from": "the substrate's own line", "eV": {"r²SCAN": 0.41, "RPBE": 0.38, "PBEsol": 0.39}, "initial-state_part_in_r²SCAN_eV": 0.5, "final-state_part_in_r²SCAN_eV": -0.09}], "in_r²SCAN": {"bader_charge_without_and_with_the_hole_e": [0.16, -0.57], "range_of_the_like_atoms'_initial-state_shifts_from_this_one_eV": [0.0, 0.09], "correction_for_the_hole's_images_already_included_eV": 0.0}}, {"line": "Ta 4f7/2", "atom": "Ta13", "which_is": "surface Ta bonded to 10 Ta, and to C of the species", "atoms_like_it_with_itself": 1, "bond_lengths_ang": {"Ta": "2.77 to 3.33", "species C": [2.34]}, "height_over_the_clean_face's_outermost_heavy_atom_ang": 0.0, "binding_energy_eV": {"r²SCAN": 21.88, "RPBE": 21.86, "PBEsol": 21.86}, "shifts": [{"from": "the substrate's own line", "eV": {"r²SCAN": 0.31, "RPBE": 0.29, "PBEsol": 0.29}, "initial-state_part_in_r²SCAN_eV": 0.39, "final-state_part_in_r²SCAN_eV": -0.08}], "in_r²SCAN": {"bader_charge_without_and_with_the_hole_e": [0.18, -0.53], "correction_for_the_hole's_images_already_included_eV": 0.0}}], "agreement_of_the_functionals": {"shifts_whose_sign_they_agree_on": 13, "shifts_whose_sign_they_disagree_on": 0, "their_mean_span": "0.11 eV, or 14% of the shifts' mean size"}, "clean_face's_top_atoms'_binding_energies_in_r²SCAN_eV": ["Ta bonded to 10 Ta, 0.0 Å deep: 21.91", "Ta bonded to 14 Ta, 2.2 Å deep: 21.58"], "structure": {"about": "In Å, with z along the outward normal. The atoms with lines are numbered, and the rest of the species and the slab's nearest atoms follow.", "cell_ang": [[11.41, 0.0, 0.0], [-3.803, 10.757, 0.0], [0.0, 0.0, 22.0]], "atoms": ["Pt1 0.00 0.00 0.00", "C2 0.46 -3.01 -0.35", "C3 -3.51 0.14 -0.34", "C4 1.99 -3.09 -0.24", "C5 0.45 2.11 0.02", "C6 0.01 -2.02 0.70", "C7 -0.97 0.49 1.85", "C8 2.34 -2.28 0.95", "Ta9 1.17 1.10 -2.11", "Ta10 -1.83 1.04 -1.93", "Ta11 -0.80 -1.65 -1.99", "Ta12 3.06 -4.32 -2.05", "Ta13 -4.67 1.12 -2.12", "C 3.73 -2.17 1.47", "C 1.22 -1.73 1.50", "H 2.35 -4.16 -0.08", "H 3.75 -1.69 2.45", "H 4.35 -1.57 0.79", "H 4.21 -3.15 1.53", "H 1.21 -1.15 2.41", "H -0.91 -2.26 1.22", "H 0.01 -4.04 -0.08", "H -1.60 -0.33 2.18", "H -1.58 1.40 1.79", "H -0.19 0.66 2.59", "H -3.57 -0.89 0.10", "H -4.35 0.68 0.14", "H -2.60 0.53 0.16", "H -0.41 2.78 0.15", "H 1.03 2.18 0.95", "H 1.29 2.64 -0.64", "Ta 0.05 -4.35 -2.11", "Ta 0.14 3.78 -2.05", "Ta -3.68 -1.58 -2.04", "Ta 2.04 -1.61 -1.97", "Ta 3.06 3.76 -2.15", "Ta 2.06 2.42 -4.37", "Ta -7.44 1.05 -2.14", "Ta -3.66 2.41 -4.37", "Ta 5.85 -4.34 -2.10", "Ta -5.57 -0.28 -4.37", "Ta 0.13 -0.30 -4.32", "Ta 3.94 -2.98 -4.35", "Ta -2.71 -0.27 -4.30", "Ta 2.05 -5.66 -4.34", "Ta -5.57 3.81 -2.10", "Ta -1.76 -2.96 -4.34", "Ta -2.72 3.74 -2.16", "Ta -0.81 2.40 -4.29", "Ta 4.92 -1.67 -2.16", "Ta -6.51 2.42 -4.36", "Ta 2.98 -0.30 -4.33", "Ta 4.89 -5.66 -4.35", "Ta 1.10 -2.97 -4.32", "Ta -2.76 -4.30 -2.13"]}, "run_times": ["the ground state of a slab in VASP, in PBEsol and then RPBE and then r²SCAN (90 atoms): 2,153 s on 16 vCPUs (AMD EPYC).", "a core hole of a slab in VASP, in PBEsol and then RPBE and then r²SCAN, 13 runs (90 atoms): 1,934 to 4,379 s each on 16 vCPUs (AMD EPYC, Intel Xeon)."]}